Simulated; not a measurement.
{"formula": "NaAg2LaCl6", "space_group": "R-3", "property": "refractive index and optical absorption", "method": {"name": "r²SCAN+rVV10 by independent particles, moved to HSE06's gap, without excitons, local fields, phonons or spin–orbit coupling", "program": "dft", "known_error": "In our tests on 54 crystals with direct gaps over 1.2 eV, it missed the refractive index measured below the gap by 3% on average, while Abbe numbers were about a quarter too high, and absorption near the edge was often only half the measured."}, "notes": ["r²SCAN+rVV10 misplaces the f levels of La, so the transitions from or to them are unreliable.", "The onsets rest on HSE06's gap, which is too narrow in such halides, and leave out excitons, which lower a real edge and so take back part of that error. In our tests on five, that gap lay from 1.5 eV under the measured edge of absorption to 0.3 above it.", "The remaining notes are on the crystal's structure and ground state.", "r²SCAN+rVV10 puts Cu's and Ag's filled d levels too high, so such a compound's gap is typically 1 to 2 eV too narrow, and can close."], "caution": "Some of these results are doubtful; see the notes after them.", "values": {"refractive_index_at_long_wavelengths": 1.79, "electronic_permittivity": 3.21, "refractive_index_at_589_nm": 1.82, "refractive_index_at_589_nm_by_polarisation": {"across c": 1.84, "along c": 1.8}, "birefringence_at_long_wavelengths": 0.039, "birefringence_at_589_nm": 0.043, "abbe_number": 36, "onset_of_direct_absorption_at_1_per_μm_eV": 4.92, "onset_above_band_gap_eV": 0.13, "onset_of_direct_absorption_at_10_per_μm_eV": 5.0, "direct_absorption_at_589_nm_per_μm": 0, "efficiency_of_an_ideal_solar_cell_0.5_μm_thick_by_direct_absorption_percent": 0.0}, "structure": {"cell": {"a": 6.86, "c": 19.33}, "sites": [["Na", "3a", 0, 0, 0], ["Ag", "6c", 0, 0, 0.1812], ["La", "3b", 0, 0, 0.5], ["Cl", "18f", 0.0027, 0.3217, 0.0857]], "relaxed_in": "r²SCAN+rVV10", "starting_structure": "a calculated one from the Alexandria database"}, "ground_state": {"method": "r²SCAN+rVV10", "program": "dft", "energy_above_hull_meV_per_atom": 73, "magnetic_order": "none"}, "notes_on_the_results": {"notes": ["Every transition is moved up by 1.02 eV, which makes the least direct gap 4.82 eV, as in HSE06. The band gap in HSE06 is 4.80 eV, and without phonons nothing is absorbed between the two.", "The transition across r²SCAN+rVV10's least direct gap, at Γ, is forbidden or nearly so: its Kane energy 2|p|²/m is under 0.01 eV. The first transition at that point whose mean Kane energy is 1 eV or more lies 1.12 eV higher.", "The polarisations' onsets lie close together: their spread, from where one reaches 1 per μm to where all do, is 0.05 eV.", "Up to 12 eV, the mean ε₂, smoothed by 0.1 eV, has 6 peaks, of which the lowest in energy and the most prominent are 1.1 at 5.1 eV, 4.4 at 7.7 eV, 4.6 at 9.9 eV and 3.4 at 11.2 eV.", "Spin–orbit coupling, which is left out, narrows the band gap by 0.08 eV, and may move the onsets by as much.", "The remaining notes are on the crystal's structure and ground state.", "The crystal's relaxation began in space group P1 with 10 atoms in the primitive cell, and ended within 0.03 Å of the higher symmetry of space group R-3."]}, "run_times": {"this_property": ["HSE06 single point with band energies (10 atoms, 3×3×3 k-mesh, bands at 12 k-points): 74 s on 16 vCPUs (Intel Xeon).", "r²SCAN+rVV10 single point with independent-particle optics (10 atoms, 4×4×4 k-mesh, 110 bands, k·p interpolation between the k-points): 2.2 min on 4 vCPUs (Intel Xeon).", "r²SCAN+rVV10 single point with independent-particle optics (10 atoms, 4×4×4 k-mesh, 1 k-point for the optics, 36 empty bands): 79 s on 4 vCPUs (Intel Xeon).", "Together these used 34 vCPU-minutes."]}}